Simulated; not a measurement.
{"formula": "TiW", "space_group": "P2_1/m", "property": "Bader charges", "method": {"name": "r²SCAN, with Bader's analysis of the density", "program": "our DFT code", "known_error": "In our tests on over 100 crystals, our DFT code's and VASP's mean charges of an element differed by 0.01 e in the median, and by about 0.3 e at most, in perchlorates, where our DFT code's match a calculation with all the electrons."}, "notes": ["Sites are numbered by element in the order of the structure's list, and are given only where an element's atoms differ by 0.05 e or more.", "A Bader charge is not an oxidation state: in a salt it's usually smaller, and in an alloy it also counts how the atoms share the space.", "Our own script averages the atoms' charges, and gives any maximum of the density on a bond between two like atoms of a non-metal or metalloid to those atoms.", "Electrons between the atoms, as in an electride, count as an atom's unless the density has a maximum there.", "The values leave out spin–orbit coupling.", "The remaining notes are on the crystal's structure and ground state.", "r²SCAN can give a metal moments that are too large, or that the real one lacks, and can choose the wrong order."], "values": {"mean_charges_e": {"Ti": 1.02, "W": -1.02}, "charges_of_unlike_sites_e": {"Ti1": 1.06, "Ti2": 1.04, "Ti3": 0.97, "W1": -1.72, "W2": -0.81, "W3": -0.52}, "mean_basin_volumes_Å3": {"Ti": 11.2, "W": 21.1}}, "structure": {"cell": {"a": 6.355, "b": 4.496, "c": 6.967, "beta": 103.06}, "sites": [["Ti", "2e", 0.0347, 0.25, 0.1675], ["Ti", "2e", 0.5488, 0.25, 0.1689], ["Ti", "2e", 0.7066, 0.25, 0.8269], ["W", "2e", 0.2067, 0.25, 0.8255], ["W", "2e", 0.373, 0.25, 0.5013], ["W", "2e", 0.8783, 0.25, 0.5069]], "relaxed_in": "r²SCAN", "starting_structure": "a calculated one from the Open Quantum Materials Database"}, "ground_state": {"method": "r²SCAN", "program": "our DFT code", "energy_above_hull_meV_per_atom": 68, "magnetic_order": "antiferromagnetic"}, "notes_on_the_results": {"notes": ["The remaining notes are on the crystal's structure and ground state.", "Another structure of this formula, one from OQMD in space group Cmmm, lies 22 meV per atom below the crystal."]}, "run_times": {"this_property": ["Our DFT code, r²SCAN single point with Bader charges (24 atoms, 240 k-points, spin-polarised): 3.9 min on 16 vCPUs (AMD EPYC)."]}}